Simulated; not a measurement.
{"formula": "Mn2Ni9Sb", "space_group": "P4/mmm", "property": "magnetic ground state among collinear orders", "method": {"name": "r²SCAN", "program": "dft", "known_error": "On metals of V to Ni other than oxides and halides in our tests, it told rightly whether a magnet has a net moment or is an antiferromagnet in 82 of 96, made strong magnets' net moments 14% too large on average, and gave moments to 13 of 22 that have no magnetic order. Its competing phases and elements may have used any of our builds. Put on one zero, their energies agreed within 0.13 meV per atom in nine of ten, but about one magnetic run in fifty ended in another state."}, "notes": ["The moments are spins alone, and a site's is that within a sphere whose radius is about 0.4 of its atom's shortest bond.", "A label such as Ni1 counts that element's sites, in the structure's order.", "The values with spin–orbit coupling rest on a further run, with no atom moved and the spins started along c. All the others leave it out.", "Moments that are too large can reverse the polarisation's sign, as they do in iron.", "In our tests r²SCAN made most magnetic metals' net moments too large, a few by over half. A weak moment can be several times too large, and even a large one may not be real."], "caution": "Some of these results are doubtful; see the notes after them.", "values": {"magnetic_order": "ferromagnetic", "kind_of_order_is_decided_in_this_method": true, "net_moment_μB_per_formula_unit": 11.99, "magnetisation_T": 1.0, "site_moments_μB": {"Mn": 3.57, "Ni1": 0.26, "Ni2": 0.78, "Ni3": 0.77, "Ni4": 0.51}, "spin_polarisation_at_fermi_level_percent": -25, "with_spin_orbit": {"sizes_of_spin_moments_μB": {"Mn": 3.56, "Ni": {"from": 0.25, "to": 0.79}}, "net_spin_moment_μB_per_formula_unit": 11.99}, "without_it_on_the_same_k_points": {"sizes_of_spin_moments_μB": {"Mn": 3.56, "Ni": {"from": 0.25, "to": 0.79}}, "net_spin_moment_μB_per_formula_unit": 12.02}, "list_of_orders": [{"order": "parallel spins", "energy_meV_per_magnetic_atom": 0}, {"order": "spins opposed in none of the Mn–Mn pairs at 3.44 Å, none at 3.61 Å and all at 7.29 Å", "energy_meV_per_magnetic_atom": 5.1}, {"order": "spins opposed in all of the Mn–Mn pairs at 3.44 Å, none at 3.61 Å and none at 7.29 Å", "energy_meV_per_magnetic_atom": 45}, {"order": "spins opposed in none of the Mn–Mn pairs at 3.44 Å, 1/4 at 3.61 Å and none at 7.29 Å", "energy_meV_per_magnetic_atom": 46}]}, "structure": {"cell": {"a": 3.613, "c": 10.729}, "sites": [["Mn", "2g", 0, 0, 0.3397], ["Ni", "1c", 0.5, 0.5, 0], ["Ni", "2e", 0, 0.5, 0.5], ["Ni", "2h", 0.5, 0.5, 0.3365], ["Ni", "4i", 0, 0.5, 0.1762], ["Sb", "1a", 0, 0, 0]], "relaxed_in": "r²SCAN", "starting_structure": "a calculated one from the Alexandria database"}, "ground_state": {"method": "r²SCAN", "program": "dft", "energy_above_hull_meV_per_atom": 15}, "notes_on_the_results": {"notes": ["By their coarse meshes of k-points, the list's energies can be several meV off.", "The polarisation is averaged over about 0.1 eV, and is negative since it favours the minority spin.", "This is the lowest state found from 14 collinear starts. The list's distances and energies, per magnetic atom, are from rougher runs with fewer k-points, on the structure relaxed from parallel spins. With the full k-points, and relaxed only where that promised a gain, the best other state lies 6.2 meV per magnetic atom higher. The list leaves out further states, from +50 up. The atoms that count as magnetic here are all of the Mn and 8/9 of the Ni."]}}